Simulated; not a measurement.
{"formula": "RbZn(HSeO3)2Cl", "space_group": "P2/c", "property": "point defect", "of": {"defect": "interstitial Zn"}, "method": {"name": "r²SCAN supercell at one k-point, searched from several starting structures in PBEsol, corrected for its size, and set against HSE06's band edges", "program": "VASP 6.6.1, with our DFT code for the band edges and the permittivity, and pydefect 0.10.1 for the correction"}, "notes": ["Charges from +2 to −4 were calculated, in a supercell of 104 atoms whose images lie 12.3 Å apart. There, at one mean-value k-point, away from Γ, VASP relaxed 16 defect structures with PBEsol, and then, with r²SCAN, the best at each charge that the defect held. A relaxation stops, often at its first step in the second functional, once it is predicted to gain under 4 meV more in the first or 8 meV in the second, and that gain is counted. One that runs out of steps may have up to 50 meV left. The size correction (after Kumagai and Oba) uses a static permittivity of 4.5 to 8.0 by axis.", "The remaining notes are on the crystal's structure and ground state.", "The gap in r²SCAN is typically 20 to 30% too narrow, by our tests."], "caution": "Some of these results are doubtful; see the notes after them.", "structure": {"cell": {"a": 6.426, "b": 6.157, "c": 10.733, "beta": 103.28}, "sites": [["Rb", "2e", 0, 0.1628, 0.25], ["Zn", "2f", 0.5, 0.5605, 0.25], ["H", "4g", 0.0687, 0.341, 0.589], ["Se", "4g", 0.2954, 0.311, 0.9886], ["Cl", "2f", 0.5, 0.9338, 0.25], ["O", "4g", 0.0326, 0.2155, 0.926], ["O", "4g", 0.2463, 0.4523, 0.1157], ["O", "4g", 0.3135, 0.491, 0.3835]], "relaxed_in": "r²SCAN", "starting_structure": "a measured one from the Crystallography Open Database"}, "values": {"stable_charges": null, "transition_levels": null, "formation_energy_with_fermi_level_at_valence_band_top_eV": null, "formation_energy_with_fermi_level_in_mid_gap_eV": null}, "ground_state": {"method": "r²SCAN", "program": "our DFT code", "energy_above_hull_meV_per_atom": 0, "magnetic_order": "none"}, "notes_on_the_results": {"notes": ["The band edges are HSE06's, by our DFT code, 5.9 eV apart. Aligned by the mean electrostatic potential, HSE06's valence-band top lies 0.60 eV below r²SCAN's, and its conduction-band bottom 0.39 eV above r²SCAN's, whose gap is 4.92 eV with the supercell's settings. Unless it is said below, a deep level stays put while those edges move, so its depth changes by that edge's shift.", "The defect's levels aren't settled, since at a charge of −4 a run didn't finish or didn't settle.", "The study goes on without counting those runs of the defect, so none of the numbers below is settled. As the Fermi level rises through the gap, the defect's charge goes from +2 to +1, then −2, then −3. (+2/+1) lies 3.05 eV above the valence-band top and 2.85 eV below the conduction-band bottom. (+1/−2) lies 3.61 eV above the valence-band top and 2.29 eV below the conduction-band bottom. It takes more than one electron at once (negative U), and there the charge 0 lies 0.56 eV higher and −1 lies 0.42 eV higher. (−2/−3) lies 4.70 eV above the valence-band top and 1.21 eV below the conduction-band bottom.", "At a charge of +2, it has 4 O at 1.99 to 2.15 Å and 1 Cl at 2.47 Å, and one H atom has moved 2.5 Å away from it. At a charge of +1, with one unpaired electron and 58% of the atoms' spin on one Se, it has 4 O at 1.87 to 2.13 Å, and one H atom has moved 2.4 Å away from it. At a charge of −2, it has 1 O at 2.01 Å and 1 Cl at 2.49 Å, and one H atom has moved 0.9 Å off its site. At a charge of −3, with one unpaired electron and 78% of the atoms' spin on one Se and one O, it has 1 O at 1.97 Å and 1 Cl at 2.47 Å, and one Se atom has moved 1.0 Å away from it.", "Formation energy, not settled: 3.48 eV with the Fermi level in mid-gap (−2.42 eV at the valence-band top and −1.55 eV at the conduction-band bottom), under the conditions of growth that favour the defect most, with a chemical potential, counted from the element at 0 K, of −2.37 eV for Zn, in equilibrium with elemental Se, solid ZnSeO₃ from the Materials Project, solid RbCl from the Materials Project and solid ZnSeO₃·2H₂O (structure by analogy). Under the conditions that favour it least, it costs 0.27 eV more. Where the energy is below zero, the defect would form until it had moved the Fermi level.", "At a charge of +1 the defect can capture a hole from the valence-band top, which frees 3.05 eV. Its luminescence isn't settled, since its levels aren't, so these numbers are only for information. The atoms then move, by 7.4 amu^½ Å in mass-weighted distance, and give 1.99 eV to phonons, so the emission peaks at 1.06 eV. Of that relaxation, 0.33 eV is the correction for the cell's size, mostly for the ions' polarisation beyond it. The motion and its forces are only those within the cell. By the forces that set off that motion, the phonons' mean energy is 57 meV, and so the Huang–Rhys factor is 35. That makes the band 0.79 eV wide at half its height in the cold, and 0.89 eV at 300 K. The two states' parabolas cross 0.14 eV up, which is the classical barrier to capture without light. Any error in HSE06's gap passes into these energies.", "At a charge of −4 at least one starting structure didn't settle, or rearranged the whole cell, and is left out.", "Each charge's spin was chosen at a k-point that splits degenerate levels, and in PBEsol unless another came close there, so a higher one may be the true one. Only its likeliest places were calculated, so a lower one may have been missed. At a charge of +2 and +1 it has pushed one H so far that it may have taken that atom's site, and left that atom as the interstitial. The two may then cost less apart. Only the nearest neighbours are listed, so longer bonds may be left out."], "on_the_method": {"known_error": "This sort of defect wasn't checked systematically, but donors' levels deeper than 0.1 eV were 0.4 eV from measured ones on average, and anion vacancies' 0.6 eV; formation energies were 0.5 eV off for Schottky and Frenkel pairs, nearly all in halides, and a like calculation of neutral oxygen vacancies was 0.8 eV off."}}, "run_times": {"this_property": ["Our DFT code, r²SCAN single point (26 atoms, 24 k-points): 14 s on 4 vCPUs (Intel Xeon).", "Our DFT code, HSE06 single point with band energies (26 atoms, 12 k-points, bands at 1 k-point): 61 s on 16 vCPUs (Intel Xeon).", "Our DFT code, r²SCAN single point with band energies (26 atoms, 48 k-points, bands at 4 k-points): 13 s on 16 vCPUs (Intel Xeon).", "Our DFT code, r²SCAN DFPT Γ-point phonons, permittivity and Born charges with their ground state (26 atoms, 24 k-points, further k-points of its own for the field's response): 77 s on 16 vCPUs (Intel Xeon).", "pydefect, finite-size charge corrections, 21 runs: 2 to 3 s each on 4 vCPUs, summing to 49 s.", "Its runs, timed or not, include those on the perfect crystal, and any on an element, but not those behind its hull of competing phases."]}}